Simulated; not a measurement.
{"formula": "C4H7NO2S", "space_group": "P2_12_12_1", "property": "relaxed structure and formation energy", "method": {"name": "r²SCAN+rVV10", "program": "dft", "known_error": "On molecular and organic crystals with hydrogen in our tests, none with a Hubbard U, it put 14 formation energies 0.1 eV per atom below their measured enthalpies, and made volumes 5% too small, on average. Its competing phases and elements may have used any of our builds. Put on one zero, their energies agreed within 0.13 meV per atom in nine of ten, but about one magnetic run in fifty ended in another state."}, "notes": ["The hull is built from a list of measured and predicted phases of these elements, in the same method. Most of those were relaxed by a learned potential and then loosely by DFT, which in a few left the potential's cell as it was.", "The formation energy leaves out zero-point energy, which matters with so much hydrogen, and in our tests those of compounds rich in N–H bonds lay 0.06 to 0.19 eV per atom below their measured enthalpies.", "The cohesive energy is relative to free atoms, and not to free molecules.", "An organic compound can lie far above the hull and still keep, since its bonds change only over high barriers.", "The groups are judged by their atoms' distances, and leave out bonds to metals.", "A label such as C1 counts that element's sites, in the structure's order.", "The formation energy is relative to graphite, H₂ molecules, O₂ molecules, N₂ molecules and orthorhombic S₈.", "Our list of phases has no other structure of this formula, so none was compared.", "In a crystal of molecules, the gap in r²SCAN+rVV10 was typically 35 to 45% narrower than by G₀W₀ in our tests."], "values": {"formation_energy_eV_per_atom": -0.383, "energy_above_hull_meV_per_atom": 159, "cohesive_energy_eV_per_atom": 4.43, "band_gap_eV": 4.76, "gap_is_direct": false, "least_direct_gap_eV": 4.87, "density_g_per_cm3": 1.67, "volume_Å3_per_atom": 8.85, "magnetic_order": "none", "covalent_groups_of_non_metals_per_formula_unit": {"C4H7NO2S": 1}, "dimensions_of_bonding": 0, "is_polar": false, "nearest_neighbours_Å": {"H–N": 1.03, "C–H": 1.09, "C–O": 1.25, "C–S": 1.8}, "neighbours": {"C1": "2 H at 1.09 Å (110° apart), 1 C at 1.52 Å and 1 S at 1.82 Å (C–C–S 104°)", "C2": "2 O at 1.25 and 1.26 Å (127° apart) and 1 C at 1.54 Å", "C3": "1 H at 1.09 Å, 1 N at 1.50 Å and 2 C at 1.52 and 1.54 Å", "C4": "2 H at 1.09 Å (111° apart), 1 N at 1.49 Å and 1 S at 1.80 Å (N–C–S 106°)", "H1, H3, H4, H5 and H6": "1 C at 1.09 Å", "H2": "1 N at 1.06 Å, facing 1 O at 1.59 Å (N–H···O 163°)", "H7": "1 N at 1.03 Å, facing 1 O at 1.97 Å (N–H···O 130°)", "O1 and O2": "1 C at 1.25 to 1.26 Å", "N": "2 H at 1.03 and 1.06 Å (109° apart) and 2 C at 1.49 and 1.50 Å (C–N–C 111°)", "S": "2 C at 1.80 and 1.82 Å (88° apart)"}, "lowest_mixture_of_other_formulas": [{"formula": "H2O", "space_group": "R-3", "share_of_atoms": 0.267, "formation_energy_eV_per_atom": -1.067, "structure_is_from": "the Materials Project"}, {"formula": "C", "share_of_atoms": 0.256}, {"formula": "(NH4)2CO3·H2O", "space_group": "Pnma", "share_of_atoms": 0.189, "formation_energy_eV_per_atom": -0.855, "structure_is_from": "OQMD"}, {"formula": "(NH4)2S5", "space_group": "P2_1/c", "share_of_atoms": 0.167, "formation_energy_eV_per_atom": -0.3, "structure_is_from": "the Materials Project"}, {"formula": "(NH4)2S", "space_group": "Fm-3m", "share_of_atoms": 0.122, "formation_energy_eV_per_atom": -0.377, "structure_is_from": "OQMD"}], "energy_above_that_mixture_meV_per_atom": 159}, "measured": ["Measured at an unlisted temperature: a = 5.673 Å, b = 9.938 Å and c = 9.941 Å (Grant et al., Acta Crystallographica E, 2001; COD 2200458). The relaxed volume is 5.2% smaller. In the measured cell, the relaxed fractional coordinates put every atom but H within 0.14 Å of its measured place, and every H within 0.36 Å. A measured place of H is often rough, above all where it was found with X-rays, which hardly see H and put it too near the atom that it is bonded to.", "Measured: volume 9.34 Å³/atom (293 K, diffraction)."], "structure": {"cell": {"a": 5.618, "b": 9.655, "c": 9.793}, "sites": [["C", "4a", 0.0852, -0.0048, 0.3183], ["C", "4a", 0.0894, 0.5541, 0.416], ["C", "4a", 0.1319, 0.0102, 0.166], ["C", "4a", 0.1265, 0.8099, 0.7794], ["H", "4a", 0.0262, 0.3605, 0.6727], ["H", "4a", 0.0171, 0.9299, 0.6139], ["H", "4a", 0.0919, 0.4546, 0.1612], ["H", "4a", 0.0901, 0.7011, 0.7606], ["H", "4a", 0.1959, 0.9129, 0.1222], ["H", "4a", 0.2188, 0.9289, 0.3665], ["H", "4a", 0.2335, 0.8116, 0.5762], ["O", "4a", 0.0657, 0.6498, 0.5006], ["O", "4a", 0.2253, 0.5151, 0.8917], ["N", "4a", 0.1774, 0.8829, 0.6481], ["S", "4a", 0.1102, 0.171, 0.3827]], "relaxed_in": "r²SCAN+rVV10", "before_relaxation": {"source": "a measured one from the Crystallography Open Database", "space_group": "P2_12_12_1", "cell": {"a": 5.673, "b": 9.938, "c": 9.941}, "sites": [["C", "4a", 0.0883, 0.0025, 0.3185], ["C", "4a", 0.0948, 0.5621, 0.409], ["C", "4a", 0.1292, 0.0185, 0.168], ["C", "4a", 0.1372, 0.8025, 0.7783], ["H", "4a", 0.003, 0.3374, 0.678], ["H", "4a", 0.0619, 0.9068, 0.6251], ["H", "4a", 0.0659, 0.4643, 0.1637], ["H", "4a", 0.1142, 0.7075, 0.7605], ["H", "4a", 0.1858, 0.9329, 0.1311], ["H", "4a", 0.2077, 0.9451, 0.3585], ["H", "4a", 0.2293, 0.8277, 0.5909], ["O", "4a", 0.0738, 0.6557, 0.4904], ["O", "4a", 0.2233, 0.5044, 0.8839], ["N", "4a", 0.1835, 0.8767, 0.6503], ["S", "4a", 0.1089, 0.1724, 0.383]]}}, "notes_on_the_results": {"notes": ["DFT reaches this structure both by itself and after a learned potential has taken the relaxation's first steps. No distortion of lower symmetry was looked for, except any that an order of spins or orbitals brings, so the crystal may be unstable against one.", "Its volume ends 5% smaller than in the measured structure from which it began. The calculation leaves out thermal and zero-point expansion.", "The strongest bonds, judged by their lengths, form separate C₄H₇O₂NS groups, and the shortest contact between those is H–O at 1.59 Å. Between atoms other than H it is O–N at 2.63 Å.", "The relaxed crystal is itself among the listed phases, and the Materials Project or the COD lists a sample in its space group.", "No moments survive from a start with parallel spins.", "The band gap is indirect, from the zone-boundary point k = (0.5, 0.5, 0) to Γ. The least direct gap lies at a point near k = (0.4, 0.33, 0). Here k is in the reciprocal axes of the conventional cell."]}, "run_times": {"relaxation_and_ground_state": ["The learned potential PET-MAD, first guess at the structure, which DFT may not use (60 atoms): 26 s on 4 vCPUs (AMD EPYC).", "r²SCAN+rVV10 single point, 2 runs (60 atoms, 16 k-points, spin-polarised): 14 s each on 16 vCPUs (AMD EPYC).", "r²SCAN+rVV10 relaxation, 4 runs (60 atoms): from 20 s (12 k-points, 10 steps) to 28 s (16 k-points, 13 steps) on 16 vCPUs, summing to 92 s.", "r²SCAN+rVV10 single point with band energies, 2 runs (60 atoms, 16 k-points): 17 s (bands at 25 k-points) and 25 s (bands at 55 k-points) on 16 vCPUs (AMD EPYC).", "Together these used 45 vCPU-minutes."]}}